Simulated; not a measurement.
{"formula": "PbCdMn2Br8", "space_group": "P2/m", "property": "band gap", "method": {"name": "HSE06, without phonons or spin–orbit coupling, but for the values that name the coupling", "program": "dft", "known_error": "In our tests on 44 magnetic insulators of 3d metals, HSE06 missed the measured gap, mostly an edge of absorption, by 0.7 eV on average, and was usually too wide."}, "notes": ["Whether the gap is direct is judged in the zone of the magnetic cell, which is twice as large as the crystal's primitive cell and folds its bands.", "Excitations within a partly filled d shell can absorb light far below this gap.", "That is with the moments along c, and is only an estimate, since a magnet's band edges may be other states in the two methods.", "The remaining notes are on the crystal's structure and ground state.", "r²SCAN+U+rVV10 can choose the wrong magnetic order, or give one to a crystal that really has none."], "structure": {"cell": {"a": 6.341, "b": 8.176, "c": 6.748, "beta": 90.44}, "sites": [["Pb", "1a", 0, 0, 0], ["Cd", "1b", 0, 0.5, 0], ["Mn", "2l", 0.5, 0.2581, 0.5], ["Br", "2m", 0.2734, 0, 0.6373], ["Br", "2n", 0.2598, 0.5, 0.6519], ["Br", "4o", 0.2607, 0.2683, 0.1661]], "relaxed_in": "r²SCAN+U+rVV10 (U = 1.7 eV on Mn)", "starting_structure": "a calculated one from the Alexandria database"}, "values": {"band_gap_eV": 3.36, "gap_type": "indirect", "least_direct_gap_eV": 3.54, "band_gap_with_spin_orbit_eV": 3.31, "sizes_of_the_largest_moments_within_atomic_spheres_μB": {"Mn": 4.58}}, "ground_state": {"method": "r²SCAN+U+rVV10", "program": "dft", "energy_above_hull_meV_per_atom": 61, "band_gap_eV": 2.82, "band_gap_with_spin_orbit_eV": 2.78, "magnetic_order": "antiferromagnetic"}, "notes_on_the_results": {"notes": ["The gap with spin–orbit coupling is HSE06's, less the 0.05 eV that the coupling takes from the gap in r²SCAN+U+rVV10 on this structure."]}, "run_times": {"this_property": ["HSE06 single point with band energies (24 atoms, 18 k-points, bands at 8 k-points, spin-polarised): 72 s on 32 vCPUs (Intel Xeon)."]}}